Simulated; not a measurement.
{"formula": "YbFe4Sb12", "space_group": "Im-3", "property": "magnetic ground state among collinear orders", "method": {"name": "r²SCAN", "program": "dft", "known_error": "On metals of V to Ni other than oxides and halides in our tests, it told rightly whether a magnet has a net moment or is an antiferromagnet in 82 of 96, made strong magnets' net moments 14% too large on average, and gave moments to 13 of 22 that have no magnetic order. Its competing phases and elements may have used any of our builds. Put on one zero, their energies agreed within 0.13 meV per atom in nine of ten, but about one magnetic run in fifty ended in another state."}, "notes": ["The moments are spins alone, and a site's is that within a sphere whose radius is about 0.4 of its atom's shortest bond.", "The values with spin–orbit coupling rest on a further run, with no atom moved and the spins started along c. All the others leave it out.", "r²SCAN binds trivalent Yb too weakly, by about 0.6 eV for each Yb atom beyond its usual error, and divalent YbCl₂ by 0.4, in our tests against measurement. It also puts Yb's filled 4f levels too high, which narrows the gap of a compound of divalent Yb or closes it. r²SCAN puts the magnetic metals Cr, Fe and Co too low in energy beside many of their compounds, so one that has been made can seem unstable, most of all where that element is among its competing phases.", "Plain r²SCAN's moments in the antiferromagnetic metals that we tested were about right where the measured ones are large, but 1 to 2 μB too high where those are about 2 μB or less. Plain r²SCAN also gives moments, small or large, to many metals that have no magnetic order."], "caution": "Some of these results are doubtful; see the notes after them.", "values": {"magnetic_order": "antiferromagnetic", "kind_of_order_is_decided_in_this_method": true, "net_moment_μB_per_formula_unit": 0.0, "site_moments_μB": {"Fe": [1.42, -1.42]}, "with_spin_orbit": {"sizes_of_spin_moments_μB": {"Fe": 1.42}}, "without_it_on_the_same_k_points": {"sizes_of_spin_moments_μB": {"Fe": 1.42}}, "list_of_orders": [{"order": "the ground state's order (spins opposed in all of the Fe–Fe pairs at 4.57 Å)", "energy_meV_per_magnetic_atom": -36}, {"order": "spins opposed in 2/3 of the Fe–Fe pairs at 4.57 Å", "energy_meV_per_magnetic_atom": -19.2}, {"order": "spins opposed in half of the Fe–Fe pairs at 4.57 Å", "energy_meV_per_magnetic_atom": -17.7}, {"order": "spins opposed in 1/3 of the Fe–Fe pairs at 4.57 Å", "energy_meV_per_magnetic_atom": -13.5}, {"order": "parallel spins (0.8 μB on Fe)", "energy_meV_per_magnetic_atom": 0}]}, "structure": {"cell": {"a": 9.186}, "sites": [["Yb", "2a", 0, 0, 0], ["Fe", "8c", 0.25, 0.25, 0.25], ["Sb", "24g", 0, 0.1596, 0.3354]], "relaxed_in": "r²SCAN", "starting_structure": "a calculated one from the Open Quantum Materials Database"}, "ground_state": {"method": "r²SCAN", "program": "dft", "energy_above_hull_meV_per_atom": 53}, "notes_on_the_results": {"notes": ["By their coarse meshes of k-points, the list's energies can be several meV off.", "Spins are opposed in all of the Fe–Fe pairs at 4.59 Å and in none at 6.50 Å. The spins form alternating (111) layers, 2.7 Å apart.", "This is the lowest state found from 11 collinear starts. The list's distances and energies, per Fe, are from rougher runs with fewer k-points, on the structure relaxed from parallel spins. With the two compared states relaxed and with the full k-points, this state lies 43 meV per Fe below parallel spins. The list leaves out the state without moments, which lies at +127.", "Spin–orbit coupling takes the ground state's density of states at the Fermi level from 0.33 to 0.48 per eV per atom."]}}